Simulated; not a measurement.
{"formula": "Y4AuTe3", "space_group": "Cmmm", "property": "orbital make-up of the electronic states", "method": {"name": "r²SCAN+rVV10, with Löwdin's projections of the states", "program": "our DFT code", "known_error": "In our tests on 61 crystals, our DFT code and VASP agreed within 0.05 eV on a centre and 1 point on a share nine times in ten, but another choice of orbitals often changes a share by 10 to 60% of itself, and typically moves a centre by 0.1 eV, or by 0.3 for an early metal's d and 0.7 for a metal's p."}, "notes": ["Our DFT code projects the states on free atoms' orbitals, made orthogonal by Löwdin's method, and our own script averages over energy, so counts and shares are approximate.", "A shell's centre is the mean energy of the middle 80% of its filled states, over all its element's atoms, and its marks are the means around their 10% and 90% points. Its count includes its share of the bonds, so a formally empty shell has one too.", "Energies are from the Fermi level, and states are counted down to −12 eV, or −17 for Y 4d, Te 5s and Te 5p. A shell may have gaps between its marks, so its centre is a mean and needn't be a level. Weight in a distant band can pull a mark far out, and the centre too.", "Densities of states are of both spins, and are converged to about 5%, except beside narrow peaks and in dips. Those at the Fermi level are averaged over about 0.1 eV, so beside a steep edge they take in its tail.", "The rest of the states lies in shells that aren't named, such as most elements' outer s, or in no orbital, as between the atoms. Most metals' empty p shells aren't projected on, so their neighbours' counts and shares take in part of that weight.", "The d shell of Y is wide enough to take in part of the neighbours' states, so its weight in the filled states and at the Fermi level can be too high.", "These states are calculated without spin–orbit coupling, which would split Au 5d and Te 5p."], "structure": {"cell": {"a": 8.877, "b": 12.253, "c": 4.186}, "sites": [["Y", "4g", 0.2737, 0, 0], ["Y", "4j", 0, 0.2627, 0.5], ["Au", "2c", 0.5, 0, 0.5], ["Te", "2d", 0, 0, 0.5], ["Te", "4e", 0.25, 0.25, 0]], "relaxed_in": "r²SCAN+rVV10", "starting_structure": "a calculated one from the Alexandria database"}, "values": {"filled_shells": {"Y 4d": {"electrons_per_atom": 2.2, "centre_eV": -2.73, "lower_mark_eV": null, "upper_mark_eV": -0.2}, "Au 5d": {"electrons_per_atom": 9.5, "centre_eV": -5.15, "lower_mark_eV": -5.4, "upper_mark_eV": -4.6}, "Te 5s": {"electrons_per_atom": 1.6, "centre_eV": -12.44, "lower_mark_eV": -12.9, "upper_mark_eV": -11.8}, "Te 5p": {"electrons_per_atom": 4.6, "centre_eV": -4.07, "lower_mark_eV": -5.4, "upper_mark_eV": -3.0}}, "states_at_the_fermi_level_per_eV_per_atom": 0.62, "mean_states_per_eV_per_atom_in_ranges_from_the_fermi_level": {"−1.5 to 0 eV": 0.42, "−0.3 to 0 eV": 0.64, "0 to 0.3 eV": 0.43, "0 to 1.5 eV": 0.51}, "shares_at_the_fermi_level_percent": {"Y 4d": 76, "Te 5p": 6, "Au 5d": 1, "the rest": 16}, "states_at_the_fermi_level_per_eV_per_atom_of_its_element": {"Y 4d": 0.94, "Au 5d": 0.068, "Te 5s": 0.005, "Te 5p": 0.1}}, "ground_state": {"method": "r²SCAN+rVV10", "program": "our DFT code", "energy_above_hull_meV_per_atom": 31, "magnetic_order": "none"}, "notes_on_the_results": {"notes": ["Part of Y 4d lies far down, among the s bands, which pull its lower mark down to −7.6 eV, so that isn't given as a value.", "Within 1.5 eV of the Fermi level the density of states, per eV and atom and averaged over about 0.1 eV, is highest (0.87) at the upper end of that range. Unaveraged, it is under 0.002, as in a gap or a very light band, from about −2.22 to −1.42 eV."]}, "run_times": {"this_property": ["Our DFT code, r²SCAN+rVV10 single point with density of states (8 atoms, 225 k-points, 1,296-point k-mesh for the density of states): 23 s on 16 vCPUs (AMD EPYC)."]}}